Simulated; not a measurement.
{"formula": "Rb4NpF10", "space_group": "I4/m", "property": "Mössbauer parameters", "of": {"nucleus": "237Np"}, "method": {"name": "r²SCAN", "program": "dft", "known_error": "In our tests its isomer shifts missed 6 measured ones by 6 mm/s on average, of a range of 92."}, "notes": ["The parameters are for atoms at rest. They are calculated with harder PAW data than usual. Velocities are for the γ ray of 59.54 keV. They are calculated without the U, on the structure and in the magnetic order that r²SCAN+U gave. The coupling is eQVzz, for the ground level's tabulated quadrupole moment Q of +3886 mb (Stone, IAEA, INDC(NDS)-0833, 2021).", "The isomer shift is against NpAl₂, from the density at the nucleus by a straight line that is fitted to the measured shifts of 6 sites. So few sites, of which only one is in a metal, make the known error itself unsure. The one of Np(VI) was missed by 16 mm/s when it was left out of the fit. We haven't compared this nucleus's calculated couplings with measured ones.", "Spin–orbit coupling is left out, which can move the gradients at and beside Np. In our tests it moved some heavy elements' by next to nothing, and Bi's in Bi₂Se₃ by over half.", "The gradients are those of the magnetic state, whose order, uneven filling of the orbitals or slight distortion can give a site a gradient or an asymmetry that the structure's symmetry forbids.", "The remaining notes are on the crystal's structure and ground state.", "The ground state's moments on neptunium are the spins alone, without the orbital moments that spin–orbit coupling brings. The real moments on neptunium, and their order, may be quite different, or they may vanish.", "r²SCAN+U can choose the wrong magnetic order, or give one to a crystal that really has none."], "caution": "The crystal's structure or ground state is in some doubt; see the notes after the results.", "values": {"sites": {"Np": {"isomer_shift_mm_per_s": -51, "quadrupole_coupling_mm_per_s": null}}}, "structure": {"cell": {"a": 9.87, "c": 6.179}, "sites": [["Rb", "8h", 0.1979, 0.3999, 0], ["Np", "2a", 0, 0, 0], ["F", "4d", 0, 0.5, 0.25], ["F", "16i", 0.0829, 0.1568, 0.2003]], "relaxed_in": "r²SCAN+U (U = 1 eV on Np)", "starting_structure": "a calculated one from the Alexandria database"}, "ground_state": {"method": "r²SCAN+U", "program": "dft", "energy_above_hull_meV_per_atom": 27, "magnetic_order": "ferromagnetic", "kind_of_order_is_decided_in_this_method": false}, "notes_on_the_results": {"notes": ["At Np the calculation gives a quadrupole coupling eQVzz of −17.86 mm/s, from Vzz = −9.13 at right angles to c and η = 0.69, with Vzz in 10²¹ V/m².", "No quadrupole coupling is given as a value, since the f shell may be partly filled, and this calculation can't be relied on for which of its orbitals are filled.", "No hyperfine field is given, since at Np it usually comes mostly from the 5f electrons' orbital moment, which needs spin–orbit coupling.", "The remaining notes are on the crystal's structure and ground state.", "The magnetic order is undecided, since the lowest states are too close to rank with confidence.", "The electrons with a U may settle in several states, and this is the lowest that a search found in this cell.", "The ground state's Fermi level lies less than 0.1 eV below a gap of about 0.7 eV, with 1 hole between them for every 15 atoms.", "The crystal comes out as a metal with its U, which suits insulators: a U favours moments, and an order of charges or orbitals that would open a gap can be missed."]}, "run_times": {"this_property": ["r²SCAN single point, 2 runs (30 atoms, spin-polarised): 78 s (16 k-points) and 3.9 min (160 k-points) on 16 vCPUs (Intel Xeon).", "r²SCAN single point with electric field gradients, 2 runs (30 atoms, spin-polarised, 800 eV cutoff): 11 min (108 k-points) and 12 min (160 k-points) on 16 vCPUs (Intel Xeon).", "Together these used 7.5 vCPU-hours."]}}